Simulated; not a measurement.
{"formula": "ScPt2Zn2", "space_group": "P2_1/m", "property": "optical response and colour of a metal", "method": {"name": "r²SCAN", "program": "dft", "known_error": "In our tests on 21 metals, its reflectance near 633 nm missed the measured one by 4 percentage points in the median, but by 19 to 28 in copper, TiN and AuAl₂, and in an earlier test by 38 in VN."}, "notes": ["The spectrum is that of independent particles, without local fields or spin–orbit coupling. The free electrons' damping isn't calculated, but taken as 0.1 eV. The transitions between bands are smeared by 0.1 eV, and their lifetimes, which would smooth peaks and dips, are left out.", "A reflectance is a flat surface's at normal incidence, and the colour is that of its mirror reflection in daylight. They and ε are means over polarisations. The film is free-standing and has that mean ε, and the sunlight is AM1.5G. The sphere is far smaller than the wavelength, and a value for a range is a mean over photon energy.", "The lowest plasmon is taken as the first energy at which ε₁ rises through zero with an ε₂ under 2, or under 5 if that zero is sharp. The strongest peak of energy loss can lie far higher. Over 8 eV ε₁ often grazes zero, so the plasmon can be many eV wide, and another zero could have counted. Its energy hasn't been tested against measurement."], "structure": {"cell": {"a": 4.836, "b": 4.588, "c": 7.358, "beta": 108.43}, "sites": [["Sc", "2e", 0.0742, 0.25, 0.2981], ["Pt", "2e", 0.6674, 0.25, 0.4749], ["Pt", "2e", 0.8543, 0.25, 0.8963], ["Zn", "2e", 0.2953, 0.25, 0.7056], ["Zn", "2e", 0.4477, 0.25, 0.0804]], "relaxed_in": "r²SCAN", "starting_structure": "a calculated one from the Alexandria database"}, "values": {"unscreened_plasma_energy_of_free_electrons_eV": 4.68, "least_unscreened_plasma_energy_over_polarisations_eV": 3.87, "polarisation_of_plasmon_and_onset": "in the direction in which the crystal conducts best", "lowest_plasmon_eV": 12.46, "interband_onset_eV": null, "reflectance_percent": {"450 nm": 46, "550 nm": 52, "633 nm": 55, "650 nm": 56}, "permittivity_at_633_nm": {"ε1": -0.82, "ε2": 16}, "interband_ε2": {"0.5 eV": 64, "0.75 eV": 46, "1 eV": 34, "1.25 eV": 26, "1.5 eV": 21, "2 eV": 16, "3 eV": 13, "5 eV": 10}, "plasmonic_quality_−ε1/ε2_at_633_nm": 0.05, "colour_CIELAB": {"L*": 77, "a*": 1, "b*": 5, "C*": 6}, "sunlight_absorbed_by_an_opaque_piece_percent": 41, "daylight_through_a_10_nm_film_percent": 27, "width_of_hyperbolic_range_eV": 0.0, "absorption_of_a_small_sphere_in_water_um2_per_um3": {"400 to 700 nm": 17, "700 to 1350 nm": 5.3}, "mean_interband_ε2_from_800_to_2500_nm": 36}, "ground_state": {"method": "r²SCAN", "program": "dft", "energy_above_hull_meV_per_atom": 50, "magnetic_order": "none"}, "notes_on_the_results": {"notes": ["The free electrons' plasma energy is 4.68 eV (5.5 along b, 4.5 at 29° from a and 3.9 at 11° from c). The plasmon is given for light polarised in the direction in which the crystal conducts best. That polarisation's ε₁ first rises through zero at 2.63 eV, but with an ε₂ of 8.7 that is too damped to count as a plasmon. The lowest zero that is sharp, or has little loss, is the plasmon at 12.46 eV.", "For light polarised in the direction in which the crystal conducts best, the ε₂ of the transitions between bands is already over 1 at 0.3 eV, the lowest energy that is looked at, so no onset is given. A clear window, in which it stays under 1 just above the plasmon, is looked for only where the plasmon lies under 5 eV.", "At 633 nm, by axis, ε is −8.9 + 11i along b, −1.3 + 19i nearly perpendicular to the bc plane and 7.7 + 19i at 8° from c. Depending on the polarisation, the reflectance runs from 49 to 65%, a contrast of 15 points by the unrounded values.", "The absorption of a small sphere of it in water has no strong, clear peak between 0.5 and 5 eV, but rises to 52 μm² per μm³ by 5 eV. The sphere's plasmon needs ε₁ near −3.5 and a small ε₂.", "From 1.19 eV to 3.58 eV, ε₁ is negative for one polarisation and positive for another, and that is the widest of several such stretches. But to count as hyperbolic it has to be larger in size than ε₂ in both, and no such range is 0.05 eV wide. Within that stretch it comes nearest at 1.96 eV, where ε is −8.9 + 11i along b and 7.7 + 19i at 8° from c."]}, "run_times": {"this_property": ["r²SCAN single point with independent-particle optics (10 atoms, 400 k-points, 200-point k-mesh for the optics, 152 bands, k·p interpolation between the k-points): 49 s on 16 vCPUs (AMD EPYC)."]}}